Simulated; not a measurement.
{"formula": "RbZn(HSeO3)2Cl", "space_group": "P2/c", "property": "point defect", "of": {"defect": "Cl on O's site", "site": ["O", "4g", 0.0326, 0.2155, 0.926]}, "method": {"name": "r²SCAN supercell at one k-point, searched from several starting structures in PBEsol, corrected for its size, and set against HSE06's band edges", "program": "VASP 6.6.1, with our DFT code for the band edges and the permittivity, and pydefect 0.10.1 for the correction"}, "notes": ["Only the nearest neighbours are listed, so longer bonds may be left out.", "The remaining notes are on the crystal's structure and ground state.", "The gap in r²SCAN is typically 20 to 30% too narrow, by our tests."], "caution": "Some of these results are doubtful; see the notes after them.", "structure": {"cell": {"a": 6.426, "b": 6.157, "c": 10.733, "beta": 103.28}, "sites": [["Rb", "2e", 0, 0.1628, 0.25], ["Zn", "2f", 0.5, 0.5605, 0.25], ["H", "4g", 0.0687, 0.341, 0.589], ["Se", "4g", 0.2954, 0.311, 0.9886], ["Cl", "2f", 0.5, 0.9338, 0.25], ["O", "4g", 0.0326, 0.2155, 0.926], ["O", "4g", 0.2463, 0.4523, 0.1157], ["O", "4g", 0.3135, 0.491, 0.3835]], "relaxed_in": "r²SCAN", "starting_structure": "a measured one from the Crystallography Open Database"}, "values": {"stable_charges": null, "transition_levels": null, "formation_energy_with_fermi_level_at_valence_band_top_eV": null, "formation_energy_with_fermi_level_in_mid_gap_eV": null}, "ground_state": {"method": "r²SCAN", "program": "our DFT code", "energy_above_hull_meV_per_atom": 0, "magnetic_order": "none"}, "notes_on_the_results": {"notes": ["Charges from +1 to −3 were calculated, in a supercell of 104 atoms whose images lie 12.3 Å apart. There, at one mean-value k-point, away from Γ, VASP relaxed 21 defect structures with PBEsol, and then, with r²SCAN, the best at each charge that the defect held. A relaxation stops, often at its first step in the second functional, once it is predicted to gain under 4 meV more in the first or 8 meV in the second, and that gain is counted. One that runs out of steps may have up to 50 meV left. The size correction (after Kumagai and Oba) uses a static permittivity of 4.5 to 8.0 by axis. Of three sites it is on the one that is lowest at a charge of +1, by 0.35 and 0.57 eV in PBEsol. Its other charges were started only there, and on another site its levels may differ.", "The band edges are HSE06's, by our DFT code, 5.9 eV apart. Aligned by the mean electrostatic potential, HSE06's valence-band top lies 0.60 eV below r²SCAN's, and its conduction-band bottom 0.39 eV above r²SCAN's, whose gap is 4.92 eV with the supercell's settings. Unless it is said below, a deep level stays put while those edges move, so its depth changes by that edge's shift.", "The defect's levels aren't settled, since at a charge of 0 and −3 a run didn't finish or didn't settle.", "The study goes on without counting those runs of the defect, so none of the numbers below is settled. As the Fermi level rises through the gap, the defect's charge goes from +1 to 0, then −1, then −3. (+1/0) lies 2.86 eV above the valence-band top and 3.04 eV below the conduction-band bottom. (0/−1) lies 3.17 eV above the valence-band top and 2.73 eV below the conduction-band bottom. (−1/−3) lies 4.51 eV above the valence-band top and 1.39 eV below the conduction-band bottom. It takes more than one electron at once (negative U), and there the charge −2 lies 0.23 eV higher. A missing state could only deepen the donor level.", "At a charge of +1, it has 1 H at 1.90 Å and 1 Se at 2.40 Å, where O had 1 H at 1.00 Å and 1 Se at 1.77 Å, and lies 0.3 Å off the site, and one H atom has moved 0.8 Å away from the defect's site. At a charge of 0, with one unpaired electron and 56% of the atoms' spin on one Se, it has 1 H at 1.70 Å, where O had 1 H at 1.00 Å, and lies 1.2 Å off the site, and one H atom has moved 0.8 Å away from the defect's site. At a charge of −1, it has 1 H at 1.85 Å, where O had 1 H at 1.00 Å, and lies 1.4 Å off the site, and one H atom has moved 1.0 Å away from the defect's site. At a charge of −3, it has 1 H at 2.64 Å, 1 Zn at 2.69 Å, 3 Se at 2.94 to 3.52 Å, 2 O at 3.08 Å, 1 Cl at 3.16 Å and 2 Rb at 3.18 Å, where O had 1 H at 1.00 Å, 1 Se at 1.77 Å, 2 O at 2.69 to 3.17 Å and 1 Rb at 2.98 Å, and lies 1.7 Å off the site, and one O atom has moved 1.6 Å away from the defect's site.", "Formation energy, not settled: 2.03 eV with the Fermi level in mid-gap (−0.83 eV at the valence-band top and −3.49 eV at the conduction-band bottom), under the conditions of growth that favour the defect most, with chemical potentials, counted from the elements at 0 K, of −1.20 eV for Cl and −1.20 eV for O, in equilibrium with Cl₂ gas at 1000 K and 1 bar, elemental Se, solid ZnSeO₃ from the Materials Project, solid RbCl from the Materials Project and solid ZnSeO₃·2H₂O (structure by analogy). Under the conditions that favour it least, it costs 0.13 eV more. Where the energy is below zero, the defect would form until it had moved the Fermi level.", "At a charge of +1 the defect can capture an electron from the conduction-band bottom, which frees 3.04 eV. Its luminescence isn't settled, since its levels aren't, so these numbers are only for information. The atoms then move, by 8.4 amu^½ Å in mass-weighted distance, and give 2.10 eV to phonons, so the emission peaks at 0.94 eV. Of that relaxation, 0.28 eV is the correction for the cell's size, mostly for the ions' polarisation beyond it. The motion and its forces are only those within the cell. By the forces that set off that motion, the phonons' mean energy is 44 meV, and so the Huang–Rhys factor is 48. That makes the band 0.71 eV wide at half its height in the cold, and 0.86 eV at 300 K. The two states' parabolas cross 0.11 eV up, which is the classical barrier to capture without light. Any error in HSE06's gap passes into these energies.", "At a charge of 0 and −3 at least one starting structure didn't settle, or rearranged the whole cell, and is left out."], "on_the_method": {"known_error": "This sort of defect wasn't checked systematically, but donors' levels deeper than 0.1 eV were 0.4 eV from measured ones on average, and anion vacancies' 0.6 eV; formation energies were 0.5 eV off for Schottky and Frenkel pairs, nearly all in halides, and a like calculation of neutral oxygen vacancies was 0.8 eV off."}}, "run_times": {"this_property": ["Our DFT code, r²SCAN single point (26 atoms, 24 k-points): 14 s on 4 vCPUs (Intel Xeon).", "Our DFT code, HSE06 single point with band energies (26 atoms, 12 k-points, bands at 1 k-point): 61 s on 16 vCPUs (Intel Xeon).", "Our DFT code, r²SCAN single point with band energies (26 atoms, 48 k-points, bands at 4 k-points): 13 s on 16 vCPUs (Intel Xeon).", "Our DFT code, r²SCAN DFPT Γ-point phonons, permittivity and Born charges with their ground state (26 atoms, 24 k-points, further k-points of its own for the field's response): 77 s on 16 vCPUs (Intel Xeon).", "pydefect, finite-size charge corrections, 21 runs: 2 to 4 s each on 4 vCPUs, summing to 53 s.", "Its runs, timed or not, include those on the perfect crystal, and any on an element, but not those behind its hull of competing phases."]}}